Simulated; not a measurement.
{"formula": "CuAuF5", "space_group": "C2/c", "property": "lattice thermal conductivity", "of": {"temperature_K": 300}, "method": {"name": "the phonons' Boltzmann equation with three-phonon, four-phonon and isotope scattering but none by spins, and wave-like tunnelling between branches, on forces from r²SCAN+rVV10", "program": "The DFT code, phono3py 4.13 and FourPhonon 1.3, with our own scripts for the force constants", "known_error": "In our tests near 300 K, some in PBEsol, crystals that were too anharmonic for this method or had imaginary modes came out at 0.3 to 4 times the measured value."}, "notes": ["Cu and Au are ordered here on sites with like surroundings, over which a real sample may mix them at random. The conductivity is the ordered model's. Scattering by disorder is left out, so the disordered alloy's may be several times lower, above all where it mixes unlike masses.", "The forces are those of the antiferromagnetic state that was calculated, at 0 K. Heat that the spins carry is left out, and so is their scattering of phonons. That scattering would lower the lattice's part, above all where the spins are disordered. In our test at 300 K, MnF₂, MnO and MnTe, and NiO and Fe₂O₃ with a U, came out at 0.7 to 1.4 times their measured conductivities, but Cr₂O₃ at 3.4 times.", "An element's sites are numbered in the order in which the structure lists them.", "Wavevectors q are in the reciprocal axes of the conventional cell.", "The values leave out spin–orbit coupling.", "The remaining notes are on the crystal's structure and ground state.", "Without a U, the gap in r²SCAN+rVV10 of a compound with moments on an open d shell can be several times too narrow.", "r²SCAN+rVV10 can choose the wrong magnetic order, or give one to a crystal that really has none."], "caution": "Some of these results are doubtful; see the notes after them.", "structure": {"cell": {"a": 6.712, "b": 7.889, "c": 6.887, "beta": 92.76}, "sites": [["Cu", "4a", 0, 0, 0], ["Au", "4e", 0, 0.3803, 0.25], ["F", "4e", 0, 0.9003, 0.25], ["F", "8f", 0.127, 0.1934, 0.3938], ["F", "8f", 0.152, 0.448, 0.8937]], "relaxed_in": "r²SCAN+rVV10", "starting_structure": "a calculated one from the Alexandria database"}, "values": {"conductivity_W_per_m_K": null}, "ground_state": {"method": "r²SCAN+rVV10", "program": "dft", "energy_above_hull_meV_per_atom": 59, "magnetic_order": "antiferromagnetic"}, "notes_on_the_results": {"notes": ["The conductivity isn't settled, since at 300 K the calculated widths of its phonons are on average 8.2% of their frequencies, and we trust this perturbation theory only up to 8%. Without four-phonon scattering, whose calculated rates are unsure once they are so high, the mean width would be 5.2%. The fitted force constants give no imaginary phonon.", "Much of the heat would pass by tunnelling between modes, which this method overestimates in a crystal of weakly bound layers, chains or molecules. The solution itself came to 1.21 W/(m K), as a mean over directions. That and the figures below may be far off, and count as no values. In our tests, crystals that were too anharmonic mostly came out at 0.4 to 0.9 times their measured conductivities, but CuI at 4 times. The force constants were fitted to the forces in 50 randomly displaced supercells, with Born charges found by perturbation theory with PBEsol+U, on the crystal as relaxed in that, with a U of 7 eV on Cu.", "By direction, the solution came to 0.76 W/(m K) along a, 0.93 along b and 1.93 along c. The lowest isn't settled, since much of it is tunnelling between modes, which this method overestimates across weakly bound layers or chains. The middle principal value, 0.93, may be too high, since 48% of it is tunnelling between modes, which this method overestimates across weakly bound chains or molecules.", "The heat capacity is 2.65 MJ/(m³ K). In displacements as large as classical thermal motion's, the cubic forces are 19% of the harmonic ones. The strongest bonds set that figure, which says little of a loosely held atom. Over all the modes, most of which carry little heat, the phonons' widths are on average 8.2% of their frequencies, and would be 5.2% without four-phonon scattering. Four-phonon collisions make 27% of the scattering of those that carry the heat.", "Half of the heat is carried by phonons below 46 cm⁻¹, and nine tenths below 378, in a spectrum that reaches 626. Half is carried by free paths of over 1.9 nm, in modes that hold 3.2% of the heat capacity. Half is carried by phonons that are faster than 1.7 km/s, and half by those that live longer than 1.2 ps. These medians follow whichever modes still carry the heat, so more scattering can raise them.", "By frequency, in steps of 50 cm⁻¹ from zero, the shares of the heat are 52, 11, 9, 7, 3, 3, 3, 4 and 3%, with 5% above 450. By branch, counted from the lowest at each wavevector, the first 6 carry 15, 20, 17, 2, 3 and 1%, and the other 36 together 41%.", "These are the 8 modes with the largest shares of the heat on this mesh of 490 wavevectors, each with its number of equivalent wavevectors, its frequency, speed and lifetime, and their joint share: branch 3 at q = (0, 0, 1/7), ×2, 28 cm⁻¹, 3.8 km/s, 12 ps, 3.5%; branch 2 at q = (1/7, 1/5, 0), ×4, 18 cm⁻¹, 2.7 km/s, 8.4 ps, 2.5%; branch 3 at q = (0, 1/5, 1/7), ×4, 35 cm⁻¹, 3.4 km/s, 5.0 ps, 2.3%; branch 2 at q = (1/7, 0, 0), ×2, 14 cm⁻¹, 2.4 km/s, 17 ps, 2.0%; branch 2 at q = (0, 1/5, 1/7), ×4, 18 cm⁻¹, 1.9 km/s, 13 ps, 1.9%; branch 3 at q = (1/7, 1/5, −1/7), ×4, 38 cm⁻¹, 3.5 km/s, 4.0 ps, 1.7%; branch 3 at q = (1/7, 0, −1/7), ×2, 34 cm⁻¹, 3.5 km/s, 6.4 ps, 1.4%; branch 2 at q = (0, 0, 1/7), ×2, 14 cm⁻¹, 2.0 km/s, 16 ps, 1.3%. The modes nearest Γ also stand for the longer waves that the mesh misses, so their shares, and those of the lowest frequencies, depend on the mesh. The four-phonon rates are sampled at random, so the lifetime and share of a mode that is scattered mostly that way can be far off.", "It would be 30% higher without four-phonon scattering, the same with one isotope of each element, and 2% lower by relaxation times, which treat every collision as resisting the flow. Tunnelling between modes gives 34% of it, or 0.41 W/(m K), which is left out of the shares of the heat above. Our own correction for the longest sound waves, which phono3py's mesh samples poorly, gives 7% of the conductivity. In grains of 100 nm, whose walls scatter every phonon, it is 1.14 W/(m K), or 94% as much. That includes 0.42 W/(m K) of tunnelling, which was calculated again with the walls' scattering added to the modes' widths. Of the heat in those grains, tunnelling aside, half is carried below 57 cm⁻¹ and nine tenths below 386, and the lowest three branches carry 48%. Tunnelling isn't calculated again for the mean values without four-phonon scattering and with one isotope of each element, but is held at 0.41 W/(m K).", "By the fitted force constants, the lowest optical mode at Γ is 55 cm⁻¹, moving the atoms mostly along a, with 74% of its kinetic energy on Au and 26% on F (13% on F2 and 11% on F3); and the lowest mode of the waves that double the cell, at q = (1/2, 1/2, 1/2), is 28 cm⁻¹, with 64% of its kinetic energy on Au and 29% on F (18% on F3). Under 40 cm⁻¹ the fit can be off by tens of cm⁻¹, and can hide a weak instability. A mode can be low because its atoms are heavy, so these shares needn't show which atom is held most loosely.", "At 300 K its phonons are strongly damped. Heat then also shifts their frequencies, which is left out, and can change the value by a third or more.", "A separate calculation of its harmonic spectrum, by frozen waves, found no imaginary mode at its own wavevectors.", "The remaining notes are on the crystal's structure and ground state.", "Another structure of this formula, a measured one (COD 1510115) in space group P-1, lies 56 meV per atom below the crystal."]}, "run_times": {"this_property": ["Drawing of randomly displaced supercells: 2 s on 4 vCPUs (Intel Xeon).", "r²SCAN+rVV10 single point, 54 runs (spin-polarised): from 27 s (112 atoms, 4 k-points) to 6.6 min (140 atoms, 12 k-points) on 16 vCPUs, summing to 79 min.", "PBEsol+U single point, 2 runs (28 atoms, 36 k-points, spin-polarised): 23 to 40 s each on 4 vCPUs (Intel Xeon).", "PBEsol+U search for the lowest filling of the orbitals (28 atoms, 8 k-points, spin-polarised, light settings): 51 s on 4 vCPUs (Intel Xeon).", "PBEsol+U relaxation, 3 runs (28 atoms, spin-polarised): from 25 s (36 k-points, 2 steps) to 56 s (36 k-points, 11 steps) on 16 vCPUs (Intel Xeon), summing to 2.2 min.", "PBEsol+U single point with band energies, 2 runs (28 atoms, 96 k-points, spin-polarised): 27 s (bands at 14 k-points) and 44 s (bands at 72 k-points) on 16 vCPUs (Intel Xeon).", "PBEsol+U DFPT permittivity and Born charges with their ground state (28 atoms, 36 k-points, further k-points of its own for the field's response, spin-polarised): 65 s on 16 vCPUs (AMD EPYC).", "phono3py and FourPhonon, phonon Boltzmann transport with three-phonon scattering and randomly sampled four-phonon processes, after a fit of force constants to given forces (14 atoms, 490 three-phonon q-points): 6.7 min on 16 vCPUs (AMD EPYC).", "Together these used 24 vCPU-hours."]}}